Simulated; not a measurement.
{"formula": "Ti3Ga4", "space_group": "I4/mmm", "property": "relaxed structure and formation energy", "method": {"name": "r²SCAN", "program": "dft", "known_error": "On alloys and other crystals with few anions or none in our tests, it missed measured formation enthalpies by 0.05 eV per atom and volumes by 1.5% on average. Its competing phases and elements may have used any of our builds. Put on one zero, their energies agreed within 0.13 meV per atom in nine of ten, but about one magnetic run in fifty ended in another state."}, "notes": ["A learned potential took the relaxation's first steps, and DFT finished it. No distortion of lower symmetry was looked for, except any that an order of spins or orbitals brings, so the crystal may be unstable against one.", "The hull is built from a list of measured and predicted phases of these elements, in the same method. Most of those were relaxed by a learned potential and then loosely by DFT, which in a few left the potential's cell as it was.", "In our tests the cohesive energies of 22 transition metals missed by 0.4 eV per atom on average, and a compound carries its elements' errors in proportion.", "The states at the Fermi level are averaged over about 0.1 eV.", "A label such as Ti1 counts that element's sites, in the structure's order.", "The formation energy is relative to ω-Ti (lower in r²SCAN than its usual form) and α-Ga.", "Our list of phases has no other structure of this formula, so none was compared."], "values": {"formation_energy_eV_per_atom": -0.462, "energy_above_hull_meV_per_atom": 51, "cohesive_energy_eV_per_atom": 4.09, "band_gap_eV": 0.0, "states_at_fermi_level_per_eV_per_atom": 0.7, "unenhanced_sommerfeld_coefficient_mJ_per_K2_per_mol_of_atoms": 1.64, "density_g_per_cm3": 6.27, "volume_Å3_per_atom": 15.98, "magnetic_order": "none", "dimensions_of_bonding": 3, "is_polar": false, "nearest_neighbours_Å": {"Ga–Ga": 2.56, "Ti–Ga": 2.68}, "neighbours": {"Ti1": "12 Ga (4 at 2.73 and 8 at 3.26 Å) and 8 Ti at 3.48 Å", "Ti2": "8 Ga at 2.68 Å and 6 Ti (2 at 2.72 and 4 at 3.48 Å)", "Ga": "4 Ga (2 at 2.56 and 2 at 2.87 Å) and 7 Ti (4 at 2.68, 1 at 2.73 and 2 at 3.26 Å)"}, "lowest_mixture_of_other_formulas": [{"formula": "Ti2Ga3", "space_group": "P4/m", "share_of_atoms": 0.714, "formation_energy_eV_per_atom": -0.507, "structure_is_from": "the Materials Project"}, {"formula": "TiGa", "space_group": "P4/mmm", "share_of_atoms": 0.286, "formation_energy_eV_per_atom": -0.527, "structure_is_from": "the Materials Project"}], "energy_above_that_mixture_meV_per_atom": 51}, "structure": {"cell": {"a": 6.416, "c": 5.433}, "sites": [["Ti", "2a", 0, 0, 0], ["Ti", "4d", 0, 0.5, 0.25], ["Ga", "8h", 0.3005, 0.3005, 0]], "relaxed_in": "r²SCAN", "before_relaxation": {"source": "a calculated one from the Alexandria database", "space_group": "I4/mmm", "cell": {"a": 6.466, "c": 5.464}, "sites": [["Ti", "2a", 0, 0, 0], ["Ti", "4d", 0, 0.5, 0.25], ["Ga", "8h", 0.2992, 0.2992, 0]]}}, "notes_on_the_results": {"notes": ["The relaxed crystal is itself among the listed phases, one from Alexandria.", "No lower state came from starting with parallel or opposed spins. The first, coarse run had moments, which died in the relaxation."]}, "run_times": {"relaxation_and_ground_state": ["The learned potential PET-MAD, first guess at the structure, which DFT may not use (7 atoms): 18 s on 4 vCPUs (AMD EPYC).", "r²SCAN single point (7 atoms, 72 k-points, spin-polarised): 64 s on 4 vCPUs (AMD EPYC 7R43).", "r²SCAN relaxation, 3 runs (7 atoms): from 23 s (768 k-points, 5 steps) to 31 s (7×7×7 k-mesh, spin-polarised, 7 steps) on 4 vCPUs, summing to 78 s.", "r²SCAN single point, 12 runs: from 4 s (7 atoms, 7×7×7 k-mesh, light settings) to 66 s (14 atoms, 180 k-points, spin-polarised, light settings) on 4 vCPUs, summing to 3.9 min.", "r²SCAN single point with band energies (7 atoms, 360 k-points, bands at 197 k-points): 9 s on 4 vCPUs (AMD EPYC 9R45).", "Together these used 27 vCPU-minutes."]}}